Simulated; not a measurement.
{"material": "β-Al₀.₅Ga₁.₅O₃/β-Al₁.₅In₀.₅O₃ on β-Al₁.₅In₀.₅O₃(−201)", "family": "junctions of β-Ga₂O₃'s alloys", "design": {"substrate": "beta-Al1.5In0.5O3", "face": "-201", "first": "beta-Al0.5Ga1.5O3", "second": "beta-Al1.5In0.5O3"}, "junction": "β-Al₀.₅Ga₁.₅O₃/β-Al₁.₅In₀.₅O₃ on β-Al₁.₅In₀.₅O₃(−201)", "structure": "β-gallia", "substrate": "β-Al₁.₅In₀.₅O₃", "face": "(−201)", "method": {"program": "dft", "version": "0.2.0 for most permittivities and relaxations of superlattices", "settings": "PAW at 520 eV. Each layer is relaxed in r²SCAN as a strained bulk crystal. Its band edges are those of a dielectric-dependent hybrid, which is PBE0 with its share of exact exchange set once to the inverse of the layer's electronic permittivity in r²SCAN. r²SCAN adds the shifts from a finer k-mesh and from spin–orbit coupling. The potentials at the atoms of an r²SCAN superlattice line up the two layers, whose middles are held while the interfaces relax, and the barriers are the mean of its two interfaces'."}, "check_against_measurements": {"summary": "The barrier for electrons was compared with 10 measured junctions of β-(Al,Ga)₂O₃ on β-Ga₂O₃ (Bhuiyan et al., 2020, 2021 and 2023; Wakabayashi et al., 2018), each a valence offset from photoemission plus measured gaps, with up to 52% Al, which was rounded to eighths. Its mean error was 0.07 eV in a value and 0.12 eV in a change between two junctions, but nine of the ten come from one laboratory and are uncertain by 0.15 to 0.2 eV, and four are on (100), which isn't offered here since its calculated value depends by up to 0.2 eV on where the alloy's cell is cut. The barrier for holes, on which the type of alignment rests, failed its check, and the face's effect, alloys with In or more Al, other substrates and the gaps are unchecked.", "properties": {"barrier for electrons": {"bar": "met", "least_change_taken_as_resolved": "0.2 eV"}}, "failed": {"barrier for holes": "an error in a change of 0.133 eV, against a bar of 0.06 and 0.125 for predicting no change"}}, "warnings": "An alloy is one small ordered cell, the interfaces are undoped, and the atoms don't vibrate. Whether a layer could be grown, or would relax its strain, separate or take another structure, is untested.", "definitions": "The barrier for electrons is the second layer's conduction edge less the first's, and that for holes is the first's valence edge less the second's. Of the four methods, the last is the result, and the only one that the check against measurements speaks of. The substrate only sets the lattice in the plane. Strain is positive under tension, against a lattice that in an alloy is interpolated linearly between calculated ones.", "barriers_from_the_first_layer_into_the_second_eV": {"r²SCAN": {"electrons": 0.659, "holes": -0.172}, "HSE06": {"electrons": 0.56, "holes": -0.14}, "dielectric-dependent hybrid": {"electrons": 0.667, "holes": 0.084}, "that hybrid with spin–orbit coupling": {"electrons": 0.667, "holes": 0.085}}, "calculated_alignment": "between straddling and staggered, as one barrier is under 0.1 eV", "layers": [{"material": "β-Al₀.₅Ga₁.₅O₃", "is_an_ordered_model_of_an_alloy": true, "strains_along_the_cell_vectors_in_the_plane_percent": [1.66, 0.93], "principal_strains_in_the_plane_percent": [0.93, 1.66], "strain_along_the_growth_percent": -1.01, "mean_bonds_A": {"Al–O": 1.954, "Ga–O": 2.002, "Ga–O in tetrahedra": 1.85}, "electronic_permittivity_r2scan": 3.58, "share_of_exact_exchange": 0.279, "orbitals_of_the_edges_r2scan": {"valence": {"O 2p": 0.984, "Ga 3d": 0.01}, "conduction": {"O 2s": 0.304, "O 2p": 0.045, "Al 3s": 0.078, "Ga 4s": 0.563, "Ga 4p": 0.009}}, "gap_eV": {"r²SCAN": 3.205, "HSE06": 4.332, "dielectric-dependent hybrid": 5.358, "that hybrid with spin–orbit coupling": 5.359}, "structure_before_relaxing_A": {"symbols": ["O", "O", "O", "O", "O", "O", "O", "O", "O", "O", "O", "O", "Al", "Ga", "Al", "Ga", "Ga", "Ga", "Ga", "Ga"], "cell": [[14.841328, 0.0, 0.0], [0.0, 3.035, 0.0], [3.372145, 0.0, 4.6161]], "positions": [[3.299305, 0.0, 1.001694], [10.719969, 1.5175, 1.001694], [13.134381, 0.0, 1.015542], [5.713717, 1.5175, 1.015542], [8.254917, 0.0, 1.223267], [15.675581, 1.5175, 1.223267], [9.958556, 0.0, 3.392834], [2.537892, 1.5175, 3.392834], [5.079092, 0.0, 3.600558], [12.499756, 1.5175, 3.600558], [14.914168, 0.0, 3.614407], [7.493504, 1.5175, 3.614407], [5.066284, 0.0, 0.027697], [12.486948, 1.5175, 0.027697], [13.147189, 0.0, 4.588404], [5.726525, 1.5175, 4.588404], [14.803884, 0.0, 1.777199], [7.38322, 1.5175, 1.777199], [3.409589, 0.0, 2.838902], [10.830253, 1.5175, 2.838902]]}, "structure_after_relaxing_A": {"symbols": ["O", "O", "O", "O", "O", "O", "O", "O", "O", "O", "O", "O", "Al", "Ga", "Al", "Ga", "Ga", "Ga", "Ga", "Ga"], "cell": [[14.841328, 0.0, 0.0], [0.0, 3.035, 0.0], [3.445079, 0.0, 4.604883]], "positions": [[3.403816, 0.0, 0.982454], [10.689992, 1.5175, 0.999413], [13.140694, 0.0, 1.013248], [5.755555, 1.5175, 0.949812], [8.31125, 0.0, 1.177222], [15.710054, 1.5175, 1.209028], [9.975157, 0.0, 3.427662], [2.576354, 1.5175, 3.395856], [5.145713, -0.0, 3.591635], [12.530853, 1.5175, 3.655072], [14.882591, 0.0, 3.622429], [7.596416, 1.5175, 3.60547], [5.089245, 0.0, 0.007274], [12.446047, 1.5175, 0.020736], [13.197162, 0.0, 4.59761], [5.840361, 1.5175, 4.584147], [14.820023, 0.0, 1.756657], [7.423498, 1.5175, 1.735555], [3.466385, 0.0, 2.848226], [10.862909, 1.5175, 2.869329]]}}, {"material": "β-Al₁.₅In₀.₅O₃", "is_an_ordered_model_of_an_alloy": true, "strains_along_the_cell_vectors_in_the_plane_percent": [0.0, 0.0], "principal_strains_in_the_plane_percent": [0.0, 0.0], "strain_along_the_growth_percent": 0.34, "mean_bonds_A": {"In–O": 2.137, "Al–O": 1.968, "Al–O in tetrahedra": 1.774}, "electronic_permittivity_r2scan": 3.22, "share_of_exact_exchange": 0.311, "orbitals_of_the_edges_r2scan": {"valence": {"O 2p": 0.969, "Al 3p": 0.02}, "conduction": {"O 2s": 0.283, "O 2p": 0.093, "In 5s": 0.32, "In 5p": 0.021, "Al 3s": 0.275, "Al 3p": 0.008}}, "gap_eV": {"r²SCAN": 3.692, "HSE06": 4.751, "dielectric-dependent hybrid": 6.109, "that hybrid with spin–orbit coupling": 6.111}, "structure_before_relaxing_A": {"symbols": ["O", "O", "O", "O", "O", "O", "O", "O", "O", "O", "O", "O", "In", "Al", "In", "Al", "Al", "Al", "Al", "Al"], "cell": [[14.841328, 0.0, 0.0], [0.0, 3.035, 0.0], [3.413725, 0.0, 4.654295]], "positions": [[3.308328, 0.0, 1.009982], [10.728992, 1.5175, 1.009982], [13.143528, 0.0, 1.023945], [5.722864, 1.5175, 1.023945], [8.265936, 0.0, 1.233388], [15.6866, 1.5175, 1.233388], [9.989117, 0.0, 3.420907], [2.568453, 1.5175, 3.420907], [5.111525, 0.0, 3.63035], [12.532189, 1.5175, 3.63035], [14.946725, 0.0, 3.644313], [7.526061, 1.5175, 3.644313], [5.066534, 0.0, 0.027926], [12.487198, 1.5175, 0.027926], [13.188519, 0.0, 4.626369], [5.767855, 1.5175, 4.626369], [14.819893, 0.0, 1.791904], [7.399229, 1.5175, 1.791904], [3.435161, 0.0, 2.862392], [10.855825, 1.5175, 2.862392]]}, "structure_after_relaxing_A": {"symbols": ["O", "O", "O", "O", "O", "O", "O", "O", "O", "O", "O", "O", "In", "Al", "In", "Al", "Al", "Al", "Al", "Al"], "cell": [[14.841328, 0.0, 0.0], [0.0, 3.035, 0.0], [3.441089, 0.0, 4.67021]], "positions": [[3.128133, -0.0, 1.096273], [11.003571, 1.5175, 1.046685], [13.329655, 0.0, 0.91455], [5.770814, 1.5175, 1.138775], [8.13535, -0.0, 1.386156], [15.643293, 1.5175, 1.258629], [10.147067, 0.0, 3.284053], [2.639124, 1.5175, 3.411581], [4.952761, -0.0, 3.75566], [12.511603, 1.5175, 3.531435], [15.154283, 0.0, 3.573937], [7.278845, 1.5175, 3.623524], [5.000464, -0.0, -0.029887], [12.659729, 1.5175, -0.028938], [13.281952, 0.0, 4.700096], [5.622688, 1.5175, 4.699148], [14.89309, 0.0, 1.77429], [7.336293, 1.5175, 1.852327], [3.389327, -0.0, 2.895919], [10.946124, 1.5175, 2.817883]]}}], "superlattice": {"thicknesses_A": {"β-Al₀.₅Ga₁.₅O₃": 13.8, "β-Al₁.₅In₀.₅O₃": 14.0}, "atoms_held": [1, 4, 7, 10, 13, 16, 19, 22, 25, 28, 31, 34, 37, 40, 43, 46, 49, 52, 55, 58, 61, 64, 67, 70, 73, 76, 79, 82, 85, 88, 91, 94, 97, 100, 103, 106, 109, 112, 115, 118], "structure_before_relaxing_A": {"symbols": ["O", "O", "O", "O", "O", "O", "O", "O", "O", "O", "O", "O", "O", "O", "O", "O", "O", "O", "O", "O", "O", "O", "O", "O", "O", "O", "O", "O", "O", "O", "O", "O", "O", "O", "O", "O", "Al", "Al", "Al", "Ga", "Ga", "Ga", "Al", "Al", "Al", "Ga", "Ga", "Ga", "Ga", "Ga", "Ga", "Ga", "Ga", "Ga", "Ga", "Ga", "Ga", "Ga", "Ga", "Ga", "O", "O", "O", "O", "O", "O", "O", "O", "O", "O", "O", "O", "O", "O", "O", "O", "O", "O", "O", "O", "O", "O", "O", "O", "O", "O", "O", "O", "O", "O", "O", "O", "O", "O", "O", "O", "In", "In", "In", "Al", "Al", "Al", "In", "In", "In", "Al", "Al", "Al", "Al", "Al", "Al", "Al", "Al", "Al", "Al", "Al", "Al", "Al", "Al", "Al"], "cell": [[14.841328, 0.0, 0.0], [0.0, 3.035, 0.0], [5.817176, 0.0, 27.825279]], "positions": [[3.403816, 0.0, 0.982454], [6.848895, 0.0, 5.587337], [10.293974, 0.0, 10.19222], [10.689992, 1.5175, 0.999413], [14.135071, 1.5175, 5.604296], [2.738822, 1.5175, 10.209179], [13.140694, 0.0, 1.013248], [1.744445, 0.0, 5.618131], [5.189524, 0.0, 10.223014], [5.755555, 1.5175, 0.949812], [9.200634, 1.5175, 5.554695], [12.645713, 1.5175, 10.159578], [8.31125, 0.0, 1.177222], [11.756329, 0.0, 5.782105], [15.201408, 0.0, 10.386988], [0.868726, 1.5175, 1.209028], [4.313805, 1.5175, 5.813911], [7.758884, 1.5175, 10.418794], [9.975157, 0.0, 3.427662], [13.420236, 0.0, 8.032545], [16.865315, 0.0, 12.637428], [2.576354, 1.5175, 3.395856], [6.021433, 1.5175, 8.000739], [9.466512, 1.5175, 12.605622], [5.145713, 0.0, 3.591635], [8.590792, 0.0, 8.196518], [12.035871, 0.0, 12.801401], [12.530853, 1.5175, 3.655072], [15.975932, 1.5175, 8.259955], [4.579683, 1.5175, 12.864838], [14.882591, 0.0, 3.622429], [3.486342, 0.0, 8.227312], [6.931421, 0.0, 12.832195], [7.596416, 1.5175, 3.60547], [11.041495, 1.5175, 8.210353], [14.486574, 1.5175, 12.815236], [5.089245, 0.0, 0.007274], [8.534324, 0.0, 4.612157], [11.979403, 0.0, 9.21704], [12.446047, 1.5175, 0.020736], [1.049798, 1.5175, 4.625619], [4.494877, 1.5175, 9.230502], [13.197162, 0.0, 4.59761], [16.642241, 0.0, 9.202493], [5.245992, 0.0, 13.807376], [5.840361, 1.5175, 4.584147], [9.28544, 1.5175, 9.18903], [12.730519, 1.5175, 13.793913], [14.820023, 0.0, 1.756657], [3.423774, 0.0, 6.36154], [6.868853, 0.0, 10.966423], [7.423498, 1.5175, 1.735555], [10.868577, 1.5175, 6.340438], [14.313656, 1.5175, 10.945321], [3.466385, 0.0, 2.848226], [6.911464, 0.0, 7.453109], [10.356543, 0.0, 12.057992], [10.862909, 1.5175, 2.869329], [14.307988, 1.5175, 7.474212], [2.911739, 1.5175, 12.079095], [13.46337, 0.0, 14.910922], [16.904459, 0.0, 19.581132], [5.50422, 0.0, 24.251342], [6.49748, 1.5175, 14.861334], [9.938569, 1.5175, 19.531544], [13.379658, 1.5175, 24.201754], [8.823564, 0.0, 14.729199], [12.264653, 0.0, 19.399409], [15.705742, 0.0, 24.069619], [16.106051, 1.5175, 14.953424], [4.705812, 1.5175, 19.623634], [8.146901, 1.5175, 24.293844], [3.629259, 0.0, 15.200805], [7.070348, 0.0, 19.871015], [10.511437, 0.0, 24.541225], [11.137202, 1.5175, 15.073278], [14.578291, 1.5175, 19.743488], [18.01938, 1.5175, 24.413698], [5.640976, 0.0, 17.098702], [9.082065, 0.0, 21.768912], [12.523154, 0.0, 26.439122], [12.974361, 1.5175, 17.22623], [16.41545, 1.5175, 21.89644], [19.856539, 1.5175, 26.56665], [15.287998, 0.0, 17.570309], [18.729087, 0.0, 22.240519], [7.328848, 0.0, 26.910729], [8.005512, 1.5175, 17.346084], [11.446601, 1.5175, 22.016294], [14.88769, 1.5175, 26.686504], [10.648192, 0.0, 17.388586], [14.089281, 0.0, 22.058796], [17.53037, 0.0, 26.729006], [17.614082, 1.5175, 17.438173], [6.213843, 1.5175, 22.108383], [9.654932, 1.5175, 26.778593], [15.335701, 0.0, 13.784762], [3.935462, 0.0, 18.454972], [7.376551, 0.0, 23.125182], [8.153638, 1.5175, 13.785711], [11.594727, 1.5175, 18.455921], [15.035816, 1.5175, 23.126131], [8.775861, 0.0, 18.514745], [12.21695, 0.0, 23.184955], [9.840863, 0.0, 0.029886], [15.957925, 1.5175, 18.513797], [19.399014, 1.5175, 23.184007], [2.181599, 1.5175, 0.028938], [10.386999, 0.0, 15.588939], [13.828088, 0.0, 20.259149], [17.269177, 0.0, 24.929359], [17.67153, 1.5175, 15.666976], [6.271291, 1.5175, 20.337186], [9.71238, 1.5175, 25.007396], [13.724564, 0.0, 16.710568], [17.165653, 0.0, 21.380778], [5.765414, 0.0, 26.050988], [6.440033, 1.5175, 16.632532], [9.881122, 1.5175, 21.302742], [13.322211, 1.5175, 25.972952]]}, "structure_after_relaxing_A": {"symbols": ["O", "O", "O", "O", "O", "O", "O", "O", "O", "O", "O", "O", "O", "O", "O", "O", "O", "O", "O", "O", "O", "O", "O", "O", "O", "O", "O", "O", "O", "O", "O", "O", "O", "O", "O", "O", "Al", "Al", "Al", "Ga", "Ga", "Ga", "Al", "Al", "Al", "Ga", "Ga", "Ga", "Ga", "Ga", "Ga", "Ga", "Ga", "Ga", "Ga", "Ga", "Ga", "Ga", "Ga", "Ga", "O", "O", "O", "O", "O", "O", "O", "O", "O", "O", "O", "O", "O", "O", "O", "O", "O", "O", "O", "O", "O", "O", "O", "O", "O", "O", "O", "O", "O", "O", "O", "O", "O", "O", "O", "O", "In", "In", "In", "Al", "Al", "Al", "In", "In", "In", "Al", "Al", "Al", "Al", "Al", "Al", "Al", "Al", "Al", "Al", "Al", "Al", "Al", "Al", "Al"], "cell": [[14.841328, 0.0, 0.0], [0.0, 3.035, 0.0], [5.817176, 0.0, 27.825279]], "positions": [[3.309071, 0.0, 0.918933], [6.848895, 0.0, 5.587337], [10.278034, 0.0, 10.203682], [10.889023, 1.5175, 1.041724], [14.135071, 1.5175, 5.604296], [2.76188, 1.5175, 10.168301], [13.257579, 0.0, 0.929789], [1.744445, 0.0, 5.618131], [5.185438, 0.0, 10.263733], [5.635113, 1.5175, 0.884599], [9.200634, 1.5175, 5.554695], [12.621781, 1.5175, 10.141058], [8.082311, 0.0, 1.273292], [11.756329, 0.0, 5.782105], [15.204929, 0.0, 10.408159], [0.954962, 1.5175, 1.200642], [4.313805, 1.5175, 5.813911], [7.736817, 1.5175, 10.411745], [9.971636, 0.0, 3.40649], [13.420236, 0.0, 8.032545], [17.094254, 0.0, 12.541357], [2.59842, 1.5175, 3.402904], [6.021433, 1.5175, 8.000739], [9.380275, 1.5175, 12.614008], [5.149799, 0.0, 3.550916], [8.590792, 0.0, 8.196518], [11.918986, 0.0, 12.88486], [12.554784, 1.5175, 3.673592], [15.975932, 1.5175, 8.259955], [4.700124, 1.5175, 12.93005], [14.898531, 0.0, 3.610967], [3.486342, 0.0, 8.227312], [7.026166, 0.0, 12.895716], [7.573357, 1.5175, 3.646348], [11.041495, 1.5175, 8.210353], [14.287542, 1.5175, 12.772925], [4.984554, 0.0, -0.052122], [8.534324, 0.0, 4.612157], [11.960353, 0.0, 9.211862], [12.593992, 1.5175, -0.082874], [1.049798, 1.5175, 4.625619], [4.509229, 1.5175, 9.218978], [13.216212, 0.0, 4.602787], [16.642241, 0.0, 9.202493], [5.350683, 0.0, 13.866771], [5.826008, 1.5175, 4.595671], [9.28544, 1.5175, 9.18903], [12.582573, 1.5175, 13.897523], [14.898472, 0.0, 1.732227], [3.423774, 0.0, 6.36154], [6.881115, 0.0, 11.026808], [7.22346, 1.5175, 1.810668], [10.868577, 1.5175, 6.340438], [14.278719, 1.5175, 10.912238], [3.454122, 0.0, 2.787841], [6.911464, 0.0, 7.453109], [10.278093, 0.0, 12.082422], [10.897846, 1.5175, 2.902411], [14.307988, 1.5175, 7.474212], [3.111777, 1.5175, 12.003981], [13.543791, 0.0, 14.965514], [16.90446, 0.0, 19.581132], [5.508267, 0.0, 24.237089], [6.309448, 1.5175, 14.845147], [9.93857, 1.5175, 19.531545], [13.319928, 1.5175, 24.261342], [8.717604, 0.0, 14.805748], [12.264654, 0.0, 19.399409], [15.688087, 0.0, 24.050487], [16.248832, 1.5175, 14.972336], [4.705812, 1.5175, 19.623634], [8.147544, 1.5175, 24.324322], [3.859054, 0.0, 15.103534], [7.070348, 0.0, 19.871016], [10.490089, 0.0, 24.489128], [11.058059, 1.5175, 15.093395], [14.578291, 1.5175, 19.743488], [18.018114, 1.5175, 24.405801], [5.662324, 0.0, 17.1508], [9.082065, 0.0, 21.768913], [12.293359, 0.0, 26.536394], [12.975627, 1.5175, 17.234127], [16.41545, 1.5175, 21.89644], [19.935682, 1.5175, 26.546533], [15.305654, 0.0, 17.589441], [18.729088, 0.0, 22.240519], [7.434809, 0.0, 26.83418], [8.00487, 1.5175, 17.315606], [11.446601, 1.5175, 22.016294], [14.744909, 1.5175, 26.667592], [10.644146, 0.0, 17.402839], [14.089282, 0.0, 22.058796], [17.44995, 0.0, 26.674414], [17.673813, 1.5175, 17.378586], [6.213844, 1.5175, 22.108384], [9.842965, 1.5175, 26.794781], [15.422853, 0.0, 13.829871], [3.935463, 0.0, 18.454973], [7.394273, 0.0, 23.127475], [8.010626, 1.5175, 13.889123], [11.594727, 1.5175, 18.455921], [15.016277, 1.5175, 23.130511], [8.75814, 0.0, 18.512454], [12.216951, 0.0, 23.184956], [9.753712, 0.0, -0.015222], [15.977464, 1.5175, 18.509417], [19.399014, 1.5175, 23.184007], [2.324611, 1.5175, -0.074474], [10.313864, 0.0, 15.623371], [13.828088, 0.0, 20.25915], [17.250507, 0.0, 24.879336], [17.860877, 1.5175, 15.588736], [6.271291, 1.5175, 20.337186], [9.741244, 1.5175, 25.01364], [13.743234, 0.0, 16.760592], [17.165653, 0.0, 21.380779], [5.83855, 0.0, 26.016557], [6.41117, 1.5175, 16.626288], [9.881122, 1.5175, 21.302742], [13.132864, 1.5175, 26.051192]]}}, "run_times": ["r²SCAN relaxation of a strained layer in the DFT code, 2 runs (20 atoms): 26 to 36 s each on 16 vCPUs (AMD EPYC, Intel Xeon).", "r²SCAN bands and permittivity of a strained layer in the DFT code, 2 runs (20 atoms): 38 to 61 s each on 16 vCPUs (AMD EPYC, Intel Xeon).", "r²SCAN, HSE06, dielectric-dependent hybrid and spin–orbit levels of a strained layer in the DFT code, 2 runs (20 atoms): 36 to 102 s each on 16 vCPUs (AMD EPYC).", "r²SCAN relaxation of the superlattice (120 atoms): 37 s on 16 vCPUs (AMD EPYC)."]}